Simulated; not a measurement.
{"formula": "MgTiWO6", "space_group": "P-31c", "property": "infrared spectrum", "method": {"name": "r²SCAN, from the harmonic vibrations at Γ and the Born charges", "program": "dft", "known_error": "In our tests of r²SCAN on 200 measured infrared and Raman lines of 41 crystals, half of the frequencies were within 1.6% and nine in ten within 7%, soft ones worst, but no intensity was compared with a measurement."}, "notes": ["By symmetry, the optical modes are 3A1g + 8Eg, seen in Raman spectra alone; 5A2u + 9Eu, seen in infrared spectra alone; and 4A1u + 5A2g, seen in neither.", "Only a few kinds of bond are examined in naming a mode's motion, so it may also stretch others.", "The lines are at their harmonic, transverse frequencies, and a negative one is imaginary. Stability away from Γ wasn't calculated. Intensities are areas, averaged over directions and for a mole of the formula as it's written. A relative one has the largest as 100, and is null where symmetry forbids the line. Brackets give the direction of the field that is absorbed. Only the main shares of the kinetic energy are given.", "The values leave out spin–orbit coupling.", "The remaining notes are on the crystal's structure and ground state.", "In a wide-gap oxide of Ti, V, Nb, Ta, Mo or W, the gap in r²SCAN is typically 0 to 15% below the measured edge of absorption, by our tests."], "caution": "Some of these results are doubtful; see the notes after them.", "structure": {"cell": {"a": 5.034, "c": 9.008}, "sites": [["Mg", "2b", 0, 0, 0], ["Ti", "2c", "1/3", "2/3", 0.25], ["W", "2d", "2/3", "1/3", 0.25], ["O", "12i", 0.0059, 0.3557, 0.6345]], "relaxed_in": "r²SCAN", "starting_structure": "a calculated one from the Alexandria database"}, "values": {"infrared_active_lines": 14, "strongest_line_cm-1": null, "as_calculated_for_the_unstable_structure": {"strongest_line_cm-1": 182, "its_intensity_km_per_mol": 6651, "total_intensity_km_per_mol": 12857, "highest_polar_longitudinal_frequency_cm-1": 778, "lines": [{"frequency_cm-1": -112, "symmetry": "A2g", "relative_intensity": null, "raman_active": false, "kinetic_energy": "W 52%, Ti 47%"}, {"frequency_cm-1": -112, "symmetry": "A2u (∥ c)", "relative_intensity": 0, "raman_active": false, "kinetic_energy": "Ti 61%, W 33%"}, {"frequency_cm-1": 80, "symmetry": "Eg", "relative_intensity": null, "raman_active": true, "kinetic_energy": "W 62%, O 22%, Ti 16%"}, {"frequency_cm-1": 140, "symmetry": "A2g", "relative_intensity": null, "raman_active": false, "kinetic_energy": "W 37%, Ti 36%, O 27%"}, {"frequency_cm-1": 182, "symmetry": "Eu (⊥ c)", "relative_intensity": 100, "raman_active": false, "kinetic_energy": "O 63%, W 17%, Mg 16%"}, {"frequency_cm-1": 206, "symmetry": "Eg", "relative_intensity": null, "raman_active": true, "kinetic_energy": "O 80%"}, {"frequency_cm-1": 220, "symmetry": "Eu (⊥ c)", "relative_intensity": 18, "raman_active": false, "kinetic_energy": "O 63%, Mg 33%"}, {"frequency_cm-1": 241, "symmetry": "Eu (⊥ c)", "relative_intensity": 12, "raman_active": false, "kinetic_energy": "Mg 50%, O 41%"}, {"frequency_cm-1": 249, "symmetry": "A2u (∥ c)", "relative_intensity": 8, "raman_active": false, "kinetic_energy": "Mg 70%, O 29%"}, {"frequency_cm-1": 252, "symmetry": "Eu (⊥ c)", "relative_intensity": 1, "raman_active": false, "kinetic_energy": "Mg 85%"}, {"frequency_cm-1": 272, "symmetry": "Eg", "relative_intensity": null, "raman_active": true, "kinetic_energy": "O 95%"}, {"frequency_cm-1": 299, "symmetry": "A2u (∥ c)", "relative_intensity": 0, "raman_active": false, "kinetic_energy": "O 68%, Mg 22%"}, {"frequency_cm-1": 319, "symmetry": "A2g", "relative_intensity": null, "raman_active": false, "kinetic_energy": "O 96%"}, {"frequency_cm-1": 322, "symmetry": "A1u", "relative_intensity": null, "raman_active": false, "kinetic_energy": "Mg 79%, O 21%"}, {"frequency_cm-1": 362, "symmetry": "Eg", "relative_intensity": null, "raman_active": true, "kinetic_energy": "Ti 66%, W 22%"}, {"frequency_cm-1": 367, "symmetry": "Eu (⊥ c)", "relative_intensity": 6, "raman_active": false, "kinetic_energy": "Ti 62%, W 20%"}, {"frequency_cm-1": 386, "symmetry": "A1u", "relative_intensity": null, "raman_active": false, "kinetic_energy": "O 82%, Mg 18%"}, {"frequency_cm-1": 399, "symmetry": "A1g", "relative_intensity": null, "raman_active": true, "kinetic_energy": "O 100%"}, {"frequency_cm-1": 429, "symmetry": "Eu (⊥ c)", "relative_intensity": 20, "raman_active": false, "kinetic_energy": "O 99%"}, {"frequency_cm-1": 436, "symmetry": "A2g", "relative_intensity": null, "raman_active": false, "kinetic_energy": "O 98%", "motion": "stretches Ti–O"}, {"frequency_cm-1": 443, "symmetry": "A2u (∥ c)", "relative_intensity": 1, "raman_active": false, "kinetic_energy": "O 95%", "motion": "stretches Ti–O"}, {"frequency_cm-1": 444, "symmetry": "Eg", "relative_intensity": null, "raman_active": true, "kinetic_energy": "O 99%", "motion": "stretches Ti–O"}, {"frequency_cm-1": 472, "symmetry": "Eg", "relative_intensity": null, "raman_active": true, "kinetic_energy": "O 99%"}, {"frequency_cm-1": 477, "symmetry": "Eu (⊥ c)", "relative_intensity": 3, "raman_active": false, "kinetic_energy": "O 99%", "motion": "stretches Ti–O"}, {"frequency_cm-1": 589, "symmetry": "A2u (∥ c)", "relative_intensity": 15, "raman_active": false, "kinetic_energy": "O 75%, Ti 16%", "motion": "stretches W–O"}, {"frequency_cm-1": 589, "symmetry": "Eg", "relative_intensity": null, "raman_active": true, "kinetic_energy": "O 98%", "motion": "stretches W–O"}, {"frequency_cm-1": 611, "symmetry": "Eu (⊥ c)", "relative_intensity": 5, "raman_active": false, "kinetic_energy": "O 98%", "motion": "stretches W–O"}, {"frequency_cm-1": 649, "symmetry": "Eg", "relative_intensity": null, "raman_active": true, "kinetic_energy": "O 94%", "motion": "stretches W–O"}, {"frequency_cm-1": 657, "symmetry": "A1g", "relative_intensity": null, "raman_active": true, "kinetic_energy": "O 100%", "motion": "stretches Ti–O"}, {"frequency_cm-1": 658, "symmetry": "A1u", "relative_intensity": null, "raman_active": false, "kinetic_energy": "O 98%", "motion": "stretches Ti–O"}, {"frequency_cm-1": 660, "symmetry": "Eu (⊥ c)", "relative_intensity": 2, "raman_active": false, "kinetic_energy": "O 95%", "motion": "stretches W–O"}, {"frequency_cm-1": 730, "symmetry": "A2g", "relative_intensity": null, "raman_active": false, "kinetic_energy": "O 79%", "motion": "stretches W–O"}, {"frequency_cm-1": 800, "symmetry": "A1u", "relative_intensity": null, "raman_active": false, "kinetic_energy": "O 99%", "motion": "stretches W–O"}, {"frequency_cm-1": 800, "symmetry": "A1g", "relative_intensity": null, "raman_active": true, "kinetic_energy": "O 100%", "motion": "stretches W–O"}]}}, "ground_state": {"method": "r²SCAN", "program": "dft", "energy_above_hull_meV_per_atom": 83, "magnetic_order": "none"}, "notes_on_the_results": {"notes": ["No line or strength counts as a value, since the structure is unstable.", "The Born charges, as means over directions and each element's atoms, are 2.67 for Mg, 5.28 for Ti, 7.32 for W and −2.54 for O. A line's dipole needn't follow from the mean Born charges, since their principal values run from 2.37 to 6.74 for Ti, from 4.24 to 8.85 for W and from −4.33 to −1.07 for O.", "An imaginary frequency means that in r²SCAN the crystal would distort along that vibration. Moving the atoms along the vibration at 112i cm⁻¹ would lower the space group to P-3."]}, "run_times": {"this_property": ["r²SCAN DFPT Γ-point phonons, permittivity and Born charges with their ground state (18 atoms, 48 k-points, further k-points of its own for the field's response): 42 s on 16 vCPUs (Intel Xeon)."]}}